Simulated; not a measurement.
{"property": "capture of carriers at a defect's level", "host": "wurtzite ZnO", "formula": "ZnO", "space_group": "P6_3mc", "defect": "Ag on a site of Zn next to a vacancy of Zn", "symbol": "Ag_Zn–v_Zn", "level": "(-2/-3)", "series": ["Capture at the levels of Ag_Zn–v_Zn in wurtzite ZnO", "Capture at the (-2/-3) level of Ag_Zn in wurtzite ZnO, alone and with a neighbouring defect", "Capture at the (-2/-3) level of v_Zn in wurtzite ZnO, alone and with a neighbouring defect"], "method": "Every value is calculated by DFT, and not measured, in our plane-wave PAW DFT code. Each is under its method's name: the screened hybrid HSE06; DD-r²SCAN, which is r²SCAN with a share of 1/ε∞ = 0.229 of unscreened exact exchange; the middle-range hybrid HISS; or plain r²SCAN, whose gap is too narrow. The cell has 140 sites, on r²SCAN's lattice, with one mean-value k-point and smooth cutoffs centred on 510 eV (HSE06 and HISS) and 540 eV (DD-r²SCAN and r²SCAN). Each charge's start came from a search of many sites, shapes and spins in r²SCAN and HSE06, on an earlier build. HSE06 relaxed those starts. To find two states that a downhill path joins, one charge's structure is then given the other charge and relaxed. Each method relaxed both states at those spins, and followed each along the line through the minima, with closed shells kept unpolarised. Lower electronic states were searched for at both minima's structures, and not at the other points. The points take a looser SCF tolerance than the default, which moved a test's energy by under 0.2 meV. Where the carrier leaves its orbital on the defect, the difference of the two curves is extended as a straight line. Levels have Kumagai and Oba's correction (Phys. Rev. B 89, 195205), and count from that method's own band edges. The ions beyond the cell are added, as a second vibration that a point charge displaces, to the relaxation energies, Huang–Rhys factors, light, barriers and cross-sections. Cross-sections follow Alkauskas, Yan and Van de Walle (Phys. Rev. B 90, 075202), on each method's anharmonic curves. All take HSE06's electron–phonon coupling with the bands within 26 meV of the edge, uncorrected for the cell's charge, and a point charge's Sommerfeld factor at HSE06's harmonic mean mass. That analysis is by our own code. There is no spin–orbit coupling, dispersion term, vibrational entropy or narrowing of the gap by vibrations.", "lab_check": {"result": "This kind missed most of the marks that were set before it was compared with measurements. Only its levels passed. The figures are HSE06's, mostly for Si, Ge and GaN, and no gate oxide or silicon nitride was checked.", "levels": "Passed in HSE06 and DD-r²SCAN, and missed in the other two. 55 of 57 were found, and missed by 0.13 eV on average (10% of the gap), and by up to 0.67. DD-r²SCAN's missed by 0.13, HISS's by 0.18 and r²SCAN's by 0.28. Differences within a host missed by 0.14 eV, which is 90% of their mean size, though those over 0.2 eV had the right sign in 93% of pairs. The only three in oxides (Ga₂O₃ and ZnO) were all about 0.4 eV too shallow (34 to 71% of their depth). HSE06's gaps of GaN and AlN are 8% too narrow, and the other hybrids' 5 to 16% too wide. Oxides' gaps may be further off.", "relaxation_energies": "Missed. 20 were too large by 0.17 eV on average (53% of the measured mean), as an offset and not a factor, and the other hybrids' were larger still. In GaN about 0.07 eV of that comes from how the measured ones are defined. Changes within a host were good to 28%, and those over 0.1 eV had the right sign in 96% of pairs. Ten phonon energies were 37% too low, largely as they leave out the ions beyond the cell.", "light": "Missed. All 16 energies were too low, by 0.45 eV on average (17%; DD-r²SCAN's missed by 12% and HISS's by 11%) and by up to 1.3 in ZnO, though changes over 0.2 eV within a host all had the right sign. Ten widths in GaN were within 11% on average, but their order was unreliable.", "cross_sections": "Missed badly. 30 of 44 got a value. The 16 that release under three times their relaxation energy were off by a median factor of 10, and by up to 10⁵. The other 14 were off by a median factor of about 6,000, and by up to 10¹⁰ or more, nearly all too low, as were all 7 at attractive centres.", "barriers": "Missed. The cross-sections' own had a value for only 11, which missed by 0.02 eV on average, or as much as their size. Of the 16 classical barriers on the curves, 8 were under 0.1 eV, and the rest were 0.12 to 2.3 eV. So a high barrier or a small cross-section here doesn't show that the real capture is slow."}, "known_error": "A random sample, of 69 levels of 25 defects, was repeated in HSE06 in a cell about twice as large, at one k-point. In gaps over 2 eV the levels moved by 0.3% of the gap on average, the relaxation energies by 1.5% of their mean and the barriers by 5% of theirs. In narrower gaps those were 1.3%, 7% and 27%, the last mostly in a few cases. Cross-sections typically moved under twofold, but at worst by over 10⁵ (in Ge). By the later, fuller set of those repeats, about one in nine distances between the minima, and one in seven Huang–Rhys factors, moved by 10% or more. Searching 26 crossings in all coordinates changed their barriers by about 20% of their mean, and lowered 5 by over 0.1 eV. In a small cell, VASP's HSE06 repeated 172 sums of the two relaxation energies to 0.3% of their mean in the wider gaps, and to 0.5% in the narrower. In one more it ended in another electronic state, and was 55% higher. A barrier that rests on an extended curve is rough. Searching 61 defects again, with three times the random moves, found a lower state at 7 of their 183 stable charges (4%).", "definitions": "Q is the mass-weighted distance along the straight line from the higher charge's minimum (x = 0) to the lower's (x = 1). A charge's relaxation energy is its energy at the other's structure above its own minimum. Its phonon energy is from the cell's curvature along Q about that minimum, and its Huang–Rhys factor counts the phonons in its relaxation. A barrier on the curves is the least classical energy at which the two states meet, with the carrier at its band's edge. Tunnelling or a crossing off the line can make a real activation energy far lower, and a repulsive centre's field adds to it. Marcus's is (released − λ)²/4λ, for the mean relaxation energy λ, where the two are within twofold. A capture is inverted if it releases more than the final charge's relaxation energy. Light's energies are vertical ones, between the level and that band's edge. They're given where they lie in the gap and both charges keep the carrier on the defect, and don't show that it glows. A width is at half height, for a Gaussian. It takes one vibration along the line for all those in the cell, and so is narrower than they would give wherever soft and stiff ones both take part. A cross-section is for direct capture by many phonons alone, into one final structure, and is the coefficient over √(3kT/m), with the density-of-states mass. It leaves out capture through excited or hydrogen-like states, other vibrations, Auger capture and light, so a real one can be far larger. The carrier is taken to be in its band, though many oxides trap holes by themselves. A host's atom between the sites, with an empty site beside it, has sometimes just swung aside by about 1 Å, with its bonds whole. A small v is a vacancy.", "notes_with_values_in_HSE06_unless_they_name_another_method": ["Some of these results are doubtful; see the notes after them."], "band_gap_eV": {"HSE06": 2.54, "DD-r²SCAN": 3.35, "HISS": 3.46, "r²SCAN": 1.26}, "level_above_valence_band_eV": {"HSE06": 2.36, "DD-r²SCAN": 2.73, "HISS": 2.73, "r²SCAN": 1.61}, "distance_between_the_minima_u½Å": {"HSE06": 5.29, "DD-r²SCAN": 5.35, "HISS": 5.64, "r²SCAN": 5.09}, "longest_move_of_an_atom_Å": {"HSE06": 0.54, "DD-r²SCAN": 0.55, "HISS": 0.54, "r²SCAN": 0.52}, "part_of_each_relaxation_energy_from_ions_beyond_the_cell_eV": 0.21, "states": [{"charge": -2, "net_spin_μB": 1, "structure_in_HSE06": "One Ag lies 0.61 Å from a 4-fold site of Zn, with 4 O at 1.97 to 2.39 Å. A 4-fold site of Zn is empty, 2.60 Å from the Ag.", "relaxation_energy_eV": {"HSE06": 1.04, "DD-r²SCAN": 1.12, "HISS": 1.29, "r²SCAN": 0.7}, "phonon_energy_meV": {"HSE06": 18, "DD-r²SCAN": 19, "HISS": 22, "r²SCAN": 16}, "Huang_Rhys_factor": {"HSE06": 48.0, "DD-r²SCAN": 50.0, "HISS": 53.0, "r²SCAN": 35.0}}, {"charge": -3, "net_spin_μB": 0, "structure_in_HSE06": "One Ag lies 0.57 Å from a 4-fold site of Zn, with 4 O at 2.19 to 2.45 Å. A 4-fold site of Zn is empty, 2.64 Å from the Ag. Of the host's other atoms, these have drawn together: Zn–O from 3.23 to 2.13 Å.", "relaxation_energy_eV": {"HSE06": 0.95, "DD-r²SCAN": 0.99, "HISS": 1.09, "r²SCAN": 0.72}, "phonon_energy_meV": {"HSE06": 23, "DD-r²SCAN": 25, "HISS": 27, "r²SCAN": 20}, "Huang_Rhys_factor": {"HSE06": 35.0, "DD-r²SCAN": 34.0, "HISS": 35.0, "r²SCAN": 29.0}}], "electron_capture": {"reaction": "Ag_Zn–v_Zn(-2) + e⁻ → Ag_Zn–v_Zn(-3)", "centre": "repulsive", "energy_released_eV": {"HSE06": 0.18, "DD-r²SCAN": 0.62, "HISS": 0.73, "r²SCAN": -0.35}, "barrier_on_the_curves_eV": {"DD-r²SCAN": 0.06, "HISS": 0.05}, "Marcus's_barrier_eV": {"HSE06": 0.16, "DD-r²SCAN": 0.05, "HISS": 0.04, "r²SCAN": 0.4}, "absorbed_light_that_frees_the_carrier_eV": {"HSE06": 1.22, "DD-r²SCAN": 1.73, "HISS": 2.02, "r²SCAN": 0.35}, "direct_multiphonon_cross_section_at_300_K_cm²": {"HSE06": 8.4e-21, "DD-r²SCAN": 4.3e-18, "HISS": 6.2e-18, "r²SCAN": "under 1e-24"}, "its_range_among_the_hybrids_in_decades": 2.9, "in_HSE06": {"coupling_eV_per_u½Å": 0.042, "coupling_taken_at": "Ag_Zn–v_Zn(-3)", "Sommerfeld_factor_at_300_K": 0.00053, "coefficient_at_300_K_cm³_per_s": 2e-13, "cross_section_cm²": {"150 K": 2.7e-24, "450 K": 2e-19}, "its_activation_energy_near_300_K_eV": 0.24}}, "hole_capture": {"reaction": "Ag_Zn–v_Zn(-3) + h⁺ → Ag_Zn–v_Zn(-2)", "centre": "attractive", "energy_released_eV": {"HSE06": 2.36, "DD-r²SCAN": 2.73, "HISS": 2.73, "r²SCAN": 1.61}, "barrier_rests_on_an_extended_curve_in": "HSE06, HISS and r²SCAN", "barrier_on_the_curves_eV": {"DD-r²SCAN": "not found, as the level stops moving"}, "Marcus's_barrier_eV": {"HSE06": 0.47, "DD-r²SCAN": 0.67, "HISS": 0.5, "r²SCAN": 0.28}, "emitted_light_eV": {"HSE06": 1.32, "DD-r²SCAN": 1.62, "HISS": 1.44, "r²SCAN": 0.91}, "its_width_at_0_K_eV": {"HSE06": 0.35, "DD-r²SCAN": 0.35, "HISS": 0.37, "r²SCAN": 0.31}, "doubts_on_the_cross_section": "With the coupling at Ag_Zn–v_Zn(-3) instead, HSE06 gives 3.6e-22 cm². An attractive centre often captures much faster through its hydrogen-like states.", "direct_multiphonon_cross_section_at_300_K_cm²": {"HSE06": 1.7e-20, "HISS": 3.3e-21, "r²SCAN": 1.9e-17}, "its_range_among_the_hybrids_in_decades": 0.7, "in_HSE06": {"coupling_eV_per_u½Å": 0.021, "coupling_taken_at": "Ag_Zn–v_Zn(-2)", "Sommerfeld_factor_at_300_K": 45.0, "coefficient_at_300_K_cm³_per_s": 1.5e-13, "cross_section_cm²": {"150 K": 3.8e-21, "450 K": 1.1e-19}, "its_activation_energy_near_300_K_eV": 0.1}}, "agreement_between_methods": {"the_level_lies": {"in the gap's upper half": "HSE06, DD-r²SCAN and HISS", "outside the gap": "r²SCAN"}, "the_lower_barrier_on_the_curves_is": {"the electron's": "HSE06, HISS and r²SCAN"}, "the_electron's_capture_is": {"not inverted": "HSE06, DD-r²SCAN, HISS and r²SCAN"}, "the_hole's_capture_is": {"inverted": "HSE06, DD-r²SCAN, HISS and r²SCAN"}, "range_of_λ_among_the_hybrids_as_percent_of_its_mean": 18}, "atoms_in_HSE06": {"orbital_that_takes_the_carrier": "By Löwdin's projections at x = 0.4 and one k-point, which can make like atoms differ, it has 41% on Ag1 (mostly d), 26% on O1 (mostly p), 7% on O2 (mostly p), 7% on O6 (mostly p) and 7% on O7 (mostly p), and 1% on the half of the atoms that is furthest from the defect.", "bonds_and_near_distances_that_change_most_Å_from_-2_to_-3": ["Zn1–O1 2.968 → 2.131", "Zn1–O8 2.063 → 2.391", "O5–O1 3.523 → 3.196", "O1–Ag1 1.971 → 2.187", "O2–Ag1 2.075 → 2.256", "O4–O5 3.638 → 3.805", "O5–O3 3.637 → 3.804", "Zn2–O9 2.053 → 2.173", "O6–Ag1 2.385 → 2.454"], "shortest_distances_between_a_vacancy's_neighbours_Å": ["O–O 3.52 → 3.20 (3.21 in the perfect crystal)", "O–O 3.52 → 3.59 (3.24 in the perfect crystal)", "O–O 3.74 → 3.61 (3.24 in the perfect crystal)", "O–O 3.74 → 3.61 (3.24 in the perfect crystal)", "O–O 3.64 → 3.80 (3.21 in the perfect crystal)", "O–O 3.64 → 3.80 (3.21 in the perfect crystal)"], "columns": "atom | place at x = 0, in Å from the defect's middle | move to x = 1, in Å | moments at x = 0 and 1, in μB | Bader charges likewise", "nearest_atoms": ["O1 | 0.00 -1.57 0.69 | 0.00 0.29 0.46 | 0.25 0.00 | -1.12 -1.26", "O2 | 0.00 0.96 -2.31 | 0.00 0.02 0.05 | 0.07 0.00 | -1.24 -1.28", "O3 | 1.76 1.71 0.37 | 0.04 0.05 0.06 | 0.01 0.00 | -1.29 -1.29", "O4 | -1.76 1.71 0.37 | -0.04 0.05 0.05 | 0.01 0.00 | -1.29 -1.29", "O5 | 0.00 0.69 3.38 | 0.00 0.05 0.23 | 0.00 0.00 | -1.30 -1.31", "O6 | 1.66 -2.08 -2.12 | 0.07 -0.08 -0.07 | 0.07 0.00 | -1.26 -1.29", "O7 | -1.66 -2.08 -2.13 | -0.07 -0.08 -0.07 | 0.07 0.00 | -1.27 -1.29", "Zn1 | 0.00 -1.17 3.63 | 0.00 0.05 -0.36 | 0.00 0.00 | 1.32 1.34", "O8 | 0.00 -1.21 5.69 | 0.00 -0.03 -0.03 | 0.00 0.00 | -1.31 -1.31", "Zn2 | 0.00 0.70 6.17 | 0.00 -0.02 -0.19 | 0.00 0.00 | 1.31 1.32", "O9 | 0.00 0.72 8.22 | 0.00 0.00 -0.07 | 0.00 0.00 | -1.31 -1.31"]}, "curves_in_HSE06": {"columns": "x | Q in u½Å | the cell's energy in eV above its own minimum, of Ag_Zn–v_Zn(-2) | of Ag_Zn–v_Zn(-3). Brackets mark a point that the curve leaves out, as one charge's electrons are changing their state there or before it, and a dash one that wasn't obtained.", "points": ["-0.96 | -5.07 | 1.446 | 2.937", "-0.68 | -3.57 | 0.641 | 1.987", "-0.37 | -1.97 | 0.175 | 1.300", "0.00 | 0.00 | 0.000 | 0.738", "0.20 | 1.06 | 0.042 | 0.515", "0.40 | 2.11 | 0.157 | 0.327", "0.60 | 3.17 | 0.331 | 0.171", "0.80 | 4.23 | 0.556 | 0.052", "1.00 | 5.29 | 0.828 | 0.000", "1.35 | 7.12 | (1.539) | 0.328", "1.45 | 7.65 | (1.873) | 0.636", "1.60 | 8.44 | – | 1.480", "1.72 | 9.09 | – | 2.697"]}, "host_crystal": {"primitive_cell_Å": ["3.2354 0.0000 0.0000", "-1.6177 2.8020 0.0000", "0.0000 0.0000 5.2115"], "supercell_matrix": [[2, 4, -1], [1, -3, -1], [-4, -3, -1]], "nearest_image_Å": 12.4, "means_over_directions_in_r²SCAN": {"optical_permittivity": 4.36, "static_permittivity": 9.08, "mean_longitudinal_optical_phonon_meV": 70}, "masses_of_one_band_and_valley_in_HSE06": {"electron": {"density_of_states": 0.25, "harmonic_mean": 0.25}, "hole": {"density_of_states": 1.7, "harmonic_mean": 0.7}}}, "notes_on_the_results": {"notes_with_values_in_HSE06_unless_they_name_another_method": ["In the search for starts this pair at -3 lay above its separated parts at every Fermi level, so there it isn't bound, and would last only while they can't move.", "In DD-r²SCAN the level stops moving along the line before it reaches the valence band. An excited state, which an extended curve may follow, or other motions could still take it there, so this doesn't show that holes are captured slowly.", "In HISS the charge correction of Ag_Zn–v_Zn(-3) is large or fits poorly, so the level is less sure.", "In r²SCAN the level lies outside the gap, so one of the two charges would give up its carrier to a band."]}, "run_times": ["HSE06 relaxation and search for lower electronic states in our DFT code, 3 runs (139 atoms): 21 to 37 s each on one H100.", "HSE06 in our DFT code: both charges' relaxations, the points of both curves, and the searches for lower electronic states (139 atoms): 172 s on one H100.", "HSE06 relaxation of the perfect supercell, and band edges in the primitive cell, in our DFT code (140 atoms): 13 s on one H200.", "HSE06 electron–phonon couplings with the band edges in our DFT code (139 atoms): 104 s on one H100.", "DD-r²SCAN in our DFT code: both charges' relaxations, the points of both curves, and the searches for lower electronic states (139 atoms): 209 s on one H100.", "DD-r²SCAN relaxation of the perfect supercell, and band edges in the primitive cell, in our DFT code (140 atoms): 17 s on one H200.", "HISS in our DFT code: both charges' relaxations, the points of both curves, and the searches for lower electronic states (139 atoms): 273 s on one H100.", "HISS relaxation of the perfect supercell, and band edges in the primitive cell, in our DFT code (140 atoms): 26 s on one H200.", "r²SCAN in our DFT code: both charges' relaxations, the points of both curves, and the searches for lower electronic states (139 atoms): 796 s on 32 vCPUs (Intel Xeon 6975P-C).", "r²SCAN relaxation of the perfect supercell, and band edges in the primitive cell, in our DFT code (140 atoms): 12 s on 32 vCPUs (AMD EPYC)."]}